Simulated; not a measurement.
{"formula": "BaCa2Si3O9", "space_group": "P-1", "property": "infrared spectrum", "method": {"name": "r²SCAN, from the harmonic vibrations at Γ and the Born charges", "program": "dft", "known_error": "In our tests of r²SCAN on 200 measured infrared and Raman lines of 41 crystals, half of the frequencies were within 1.6% and nine in ten within 7%, soft ones worst, but no intensity was compared with a measurement."}, "notes": ["By symmetry, the optical modes are 45Ag, seen in Raman spectra alone; and 42Au, seen in infrared spectra alone.", "Only a few kinds of bond are examined in naming a mode's motion, so it may also stretch others.", "The lines are at their harmonic, transverse frequencies. Stability away from Γ wasn't calculated. Intensities are areas, averaged over directions and for a mole of the formula as it's written. A relative one has the largest as 100, and is null where symmetry forbids the line. Only the main shares of the kinetic energy are given.", "The remaining notes are on the crystal's structure and ground state.", "The gap in r²SCAN is typically 20 to 30% too narrow, by our tests."], "structure": {"cell": {"a": 6.693, "b": 6.759, "c": 9.622, "alpha": 88.28, "beta": 69.79, "gamma": 77.73}, "sites": [["Ba", "2i", 0.1691, 0.4515, 0.1514], ["Ca", "2i", 0.2261, 0.9379, 0.8277], ["Ca", "2i", 0.2749, 0.2208, 0.4891], ["Si", "2i", 0.2306, 0.7351, 0.4809], ["Si", "2i", 0.2917, 0.9413, 0.1951], ["Si", "2i", 0.3766, 0.4036, 0.7764], ["O", "2i", 0.0385, 0.6407, 0.5866], ["O", "2i", 0.138, 0.8618, 0.3548], ["O", "2i", 0.1534, 0.0087, 0.0892], ["O", "2i", 0.2275, 0.601, 0.8755], ["O", "2i", 0.2337, 0.2669, 0.7366], ["O", "2i", 0.337, 0.8729, 0.5557], ["O", "2i", 0.4001, 0.1134, 0.2328], ["O", "2i", 0.4252, 0.5454, 0.3722], ["O", "2i", 0.4826, 0.7298, 0.1242]], "relaxed_in": "r²SCAN", "starting_structure": "a measured one from the Crystallography Open Database"}, "values": {"infrared_active_lines": 42, "strongest_line_cm-1": 973, "its_intensity_km_per_mol": 1100, "total_intensity_km_per_mol": 9643, "highest_polar_longitudinal_frequency_cm-1": 1113, "lines": [{"frequency_cm-1": 57, "symmetry": "Ag", "relative_intensity": null, "raman_active": true, "kinetic_energy": "Ba 88%"}, {"frequency_cm-1": 66, "symmetry": "Au", "relative_intensity": 5, "raman_active": false, "kinetic_energy": "Ba 40%, O 28%, Ca 24%"}, {"frequency_cm-1": 86, "symmetry": "Au", "relative_intensity": 4, "raman_active": false, "kinetic_energy": "O 35%, Ba 32%, Ca 25%"}, {"frequency_cm-1": 88, "symmetry": "Ag", "relative_intensity": null, "raman_active": true, "kinetic_energy": "Ba 81%"}, {"frequency_cm-1": 89, "symmetry": "Ag", "relative_intensity": null, "raman_active": true, "kinetic_energy": "O 47%, Ca 35%, Si 18%"}, {"frequency_cm-1": 103, "symmetry": "Ag", "relative_intensity": null, "raman_active": true, "kinetic_energy": "Ba 55%, O 24%"}, {"frequency_cm-1": 107, "symmetry": "Au", "relative_intensity": 5, "raman_active": false, "kinetic_energy": "Ba 60%, O 18%"}, {"frequency_cm-1": 114, "symmetry": "Ag", "relative_intensity": null, "raman_active": true, "kinetic_energy": "Ca 34%, O 31%, Ba 18%"}, {"frequency_cm-1": 122, "symmetry": "Ag", "relative_intensity": null, "raman_active": true, "kinetic_energy": "O 41%, Si 22%, Ca 20%", "motion": "shifts Si₃O₉ groups"}, {"frequency_cm-1": 131, "symmetry": "Ag", "relative_intensity": null, "raman_active": true, "kinetic_energy": "O 46%, Ca 35%"}, {"frequency_cm-1": 135, "symmetry": "Au", "relative_intensity": 7, "raman_active": false, "kinetic_energy": "Ba 42%, O 27%, Ca 18%"}, {"frequency_cm-1": 140, "symmetry": "Au", "relative_intensity": 20, "raman_active": false, "kinetic_energy": "O 44%, Ca 43%"}, {"frequency_cm-1": 151, "symmetry": "Ag", "relative_intensity": null, "raman_active": true, "kinetic_energy": "O 42%, Ca 30%, Si 19%"}, {"frequency_cm-1": 153, "symmetry": "Au", "relative_intensity": 1, "raman_active": false, "kinetic_energy": "O 36%, Ca 34%, Si 18%"}, {"frequency_cm-1": 166, "symmetry": "Ag", "relative_intensity": null, "raman_active": true, "kinetic_energy": "Ca 47%, O 39%"}, {"frequency_cm-1": 169, "symmetry": "Au", "relative_intensity": 8, "raman_active": false, "kinetic_energy": "O 62%, Ca 22%, Si 16%", "motion": "turns Si₃O₉ groups"}, {"frequency_cm-1": 176, "symmetry": "Au", "relative_intensity": 15, "raman_active": false, "kinetic_energy": "Ca 52%, O 40%"}, {"frequency_cm-1": 182, "symmetry": "Ag", "relative_intensity": null, "raman_active": true, "kinetic_energy": "Ca 55%, O 31%"}, {"frequency_cm-1": 186, "symmetry": "Ag", "relative_intensity": null, "raman_active": true, "kinetic_energy": "O 47%, Ca 31%, Si 17%"}, {"frequency_cm-1": 189, "symmetry": "Au", "relative_intensity": 11, "raman_active": false, "kinetic_energy": "O 53%, Ca 38%"}, {"frequency_cm-1": 203, "symmetry": "Au", "relative_intensity": 8, "raman_active": false, "kinetic_energy": "O 70%, Ca 15%", "motion": "bends Si₃O₉ groups"}, {"frequency_cm-1": 204, "symmetry": "Ag", "relative_intensity": null, "raman_active": true, "kinetic_energy": "O 61%, Si 19%, Ca 18%"}, {"frequency_cm-1": 211, "symmetry": "Au", "relative_intensity": 12, "raman_active": false, "kinetic_energy": "O 70%, Ca 19%"}, {"frequency_cm-1": 216, "symmetry": "Ag", "relative_intensity": null, "raman_active": true, "kinetic_energy": "O 65%, Si 18%, Ca 17%"}, {"frequency_cm-1": 224, "symmetry": "Au", "relative_intensity": 15, "raman_active": false, "kinetic_energy": "O 51%, Ca 42%"}, {"frequency_cm-1": 239, "symmetry": "Ag", "relative_intensity": null, "raman_active": true, "kinetic_energy": "O 45%, Ca 43%"}, {"frequency_cm-1": 244, "symmetry": "Ag", "relative_intensity": null, "raman_active": true, "kinetic_energy": "Ca 49%, O 48%"}, {"frequency_cm-1": 253, "symmetry": "Au", "relative_intensity": 5, "raman_active": false, "kinetic_energy": "Ca 50%, O 40%"}, {"frequency_cm-1": 261, "symmetry": "Ag", "relative_intensity": null, "raman_active": true, "kinetic_energy": "O 57%, Ca 35%"}, {"frequency_cm-1": 264, "symmetry": "Au", "relative_intensity": 5, "raman_active": false, "kinetic_energy": "O 54%, Ca 30%, Si 16%"}, {"frequency_cm-1": 265, "symmetry": "Ag", "relative_intensity": null, "raman_active": true, "kinetic_energy": "O 66%, Ca 28%"}, {"frequency_cm-1": 275, "symmetry": "Ag", "relative_intensity": null, "raman_active": true, "kinetic_energy": "O 49%, Ca 41%"}, {"frequency_cm-1": 276, "symmetry": "Au", "relative_intensity": 25, "raman_active": false, "kinetic_energy": "Ca 51%, O 47%"}, {"frequency_cm-1": 290, "symmetry": "Ag", "relative_intensity": null, "raman_active": true, "kinetic_energy": "O 77%", "motion": "bends Si₃O₉ groups"}, {"frequency_cm-1": 293, "symmetry": "Au", "relative_intensity": 4, "raman_active": false, "kinetic_energy": "O 82%", "motion": "bends Si₃O₉ groups"}, {"frequency_cm-1": 297, "symmetry": "Au", "relative_intensity": 8, "raman_active": false, "kinetic_energy": "O 69%, Ca 16%", "motion": "bends Si₃O₉ groups"}, {"frequency_cm-1": 298, "symmetry": "Ag", "relative_intensity": null, "raman_active": true, "kinetic_energy": "O 81%", "motion": "bends Si₃O₉ groups"}, {"frequency_cm-1": 310, "symmetry": "Au", "relative_intensity": 18, "raman_active": false, "kinetic_energy": "O 83%", "motion": "bends Si₃O₉ groups"}, {"frequency_cm-1": 316, "symmetry": "Ag", "relative_intensity": null, "raman_active": true, "kinetic_energy": "O 79%", "motion": "bends Si₃O₉ groups"}, {"frequency_cm-1": 335, "symmetry": "Au", "relative_intensity": 10, "raman_active": false, "kinetic_energy": "O 88%", "motion": "bends Si₃O₉ groups"}, {"frequency_cm-1": 338, "symmetry": "Ag", "relative_intensity": null, "raman_active": true, "kinetic_energy": "O 86%", "motion": "bends Si₃O₉ groups"}, {"frequency_cm-1": 343, "symmetry": "Ag", "relative_intensity": null, "raman_active": true, "kinetic_energy": "O 95%", "motion": "bends Si₃O₉ groups"}, {"frequency_cm-1": 351, "symmetry": "Au", "relative_intensity": 1, "raman_active": false, "kinetic_energy": "O 84%", "motion": "bends Si₃O₉ groups"}, {"frequency_cm-1": 366, "symmetry": "Ag", "relative_intensity": null, "raman_active": true, "kinetic_energy": "O 74%, Si 17%", "motion": "bends Si₃O₉ groups"}, {"frequency_cm-1": 376, "symmetry": "Ag", "relative_intensity": null, "raman_active": true, "kinetic_energy": "O 76%, Si 17%", "motion": "bends Si₃O₉ groups"}, {"frequency_cm-1": 381, "symmetry": "Au", "relative_intensity": 4, "raman_active": false, "kinetic_energy": "O 74%, Si 21%", "motion": "bends Si₃O₉ groups"}, {"frequency_cm-1": 389, "symmetry": "Au", "relative_intensity": 11, "raman_active": false, "kinetic_energy": "O 84%", "motion": "bends Si₃O₉ groups"}, {"frequency_cm-1": 397, "symmetry": "Au", "relative_intensity": 11, "raman_active": false, "kinetic_energy": "O 65%, Si 26%", "motion": "bends Si₃O₉ groups"}, {"frequency_cm-1": 414, "symmetry": "Ag", "relative_intensity": null, "raman_active": true, "kinetic_energy": "O 70%, Si 22%", "motion": "bends Si₃O₉ groups"}, {"frequency_cm-1": 438, "symmetry": "Ag", "relative_intensity": null, "raman_active": true, "kinetic_energy": "O 66%, Si 33%", "motion": "bends Si₃O₉ groups"}, {"frequency_cm-1": 453, "symmetry": "Au", "relative_intensity": 17, "raman_active": false, "kinetic_energy": "O 60%, Si 39%", "motion": "bends Si₃O₉ groups"}, {"frequency_cm-1": 458, "symmetry": "Au", "relative_intensity": 31, "raman_active": false, "kinetic_energy": "O 72%, Si 25%", "motion": "bends Si₃O₉ groups"}, {"frequency_cm-1": 463, "symmetry": "Ag", "relative_intensity": null, "raman_active": true, "kinetic_energy": "O 74%, Si 25%", "motion": "bends Si₃O₉ groups"}, {"frequency_cm-1": 464, "symmetry": "Au", "relative_intensity": 9, "raman_active": false, "kinetic_energy": "O 75%, Si 24%", "motion": "bends Si₃O₉ groups"}, {"frequency_cm-1": 469, "symmetry": "Ag", "relative_intensity": null, "raman_active": true, "kinetic_energy": "O 74%, Si 25%", "motion": "bends Si₃O₉ groups"}, {"frequency_cm-1": 484, "symmetry": "Au", "relative_intensity": 28, "raman_active": false, "kinetic_energy": "O 76%, Si 21%", "motion": "bends Si₃O₉ groups"}, {"frequency_cm-1": 491, "symmetry": "Au", "relative_intensity": 10, "raman_active": false, "kinetic_energy": "O 80%, Si 18%", "motion": "bends Si₃O₉ groups"}, {"frequency_cm-1": 492, "symmetry": "Ag", "relative_intensity": null, "raman_active": true, "kinetic_energy": "O 71%, Si 26%", "motion": "bends Si₃O₉ groups"}, {"frequency_cm-1": 497, "symmetry": "Ag", "relative_intensity": null, "raman_active": true, "kinetic_energy": "O 85%", "motion": "bends Si₃O₉ groups"}, {"frequency_cm-1": 502, "symmetry": "Au", "relative_intensity": 2, "raman_active": false, "kinetic_energy": "O 84%", "motion": "bends Si₃O₉ groups"}, {"frequency_cm-1": 505, "symmetry": "Ag", "relative_intensity": null, "raman_active": true, "kinetic_energy": "O 82%", "motion": "bends Si₃O₉ groups"}, {"frequency_cm-1": 567, "symmetry": "Au", "relative_intensity": 3, "raman_active": false, "kinetic_energy": "O 65%, Si 35%", "motion": "bends Si₃O₉ groups"}, {"frequency_cm-1": 576, "symmetry": "Ag", "relative_intensity": null, "raman_active": true, "kinetic_energy": "O 66%, Si 33%", "motion": "bends Si₃O₉ groups"}, {"frequency_cm-1": 649, "symmetry": "Ag", "relative_intensity": null, "raman_active": true, "kinetic_energy": "O 81%, Si 19%", "motion": "stretches Si–O symmetrically"}, {"frequency_cm-1": 653, "symmetry": "Au", "relative_intensity": 12, "raman_active": false, "kinetic_energy": "O 80%, Si 20%", "motion": "stretches Si–O symmetrically"}, {"frequency_cm-1": 687, "symmetry": "Au", "relative_intensity": 43, "raman_active": false, "kinetic_energy": "Si 51%, O 49%", "motion": "stretches Si–O"}, {"frequency_cm-1": 714, "symmetry": "Au", "relative_intensity": 46, "raman_active": false, "kinetic_energy": "Si 52%, O 48%", "motion": "stretches Si–O"}, {"frequency_cm-1": 720, "symmetry": "Ag", "relative_intensity": null, "raman_active": true, "kinetic_energy": "O 53%, Si 47%", "motion": "stretches Si–O"}, {"frequency_cm-1": 731, "symmetry": "Ag", "relative_intensity": null, "raman_active": true, "kinetic_energy": "Si 50%, O 49%", "motion": "stretches Si–O"}, {"frequency_cm-1": 831, "symmetry": "Au", "relative_intensity": 3, "raman_active": false, "kinetic_energy": "O 80%, Si 20%", "motion": "stretches Si–O antisymmetrically"}, {"frequency_cm-1": 832, "symmetry": "Ag", "relative_intensity": null, "raman_active": true, "kinetic_energy": "O 80%, Si 20%", "motion": "stretches Si–O antisymmetrically"}, {"frequency_cm-1": 901, "symmetry": "Au", "relative_intensity": 55, "raman_active": false, "kinetic_energy": "O 89%", "motion": "stretches Si–O"}, {"frequency_cm-1": 905, "symmetry": "Ag", "relative_intensity": null, "raman_active": true, "kinetic_energy": "O 82%, Si 18%", "motion": "stretches Si–O"}, {"frequency_cm-1": 918, "symmetry": "Au", "relative_intensity": 50, "raman_active": false, "kinetic_energy": "O 87%", "motion": "stretches Si–O"}, {"frequency_cm-1": 923, "symmetry": "Ag", "relative_intensity": null, "raman_active": true, "kinetic_energy": "O 65%, Si 35%", "motion": "stretches Si–O"}, {"frequency_cm-1": 933, "symmetry": "Au", "relative_intensity": 41, "raman_active": false, "kinetic_energy": "O 66%, Si 34%", "motion": "stretches Si–O symmetrically"}, {"frequency_cm-1": 934, "symmetry": "Ag", "relative_intensity": null, "raman_active": true, "kinetic_energy": "O 82%, Si 18%", "motion": "stretches Si–O"}, {"frequency_cm-1": 940, "symmetry": "Ag", "relative_intensity": null, "raman_active": true, "kinetic_energy": "O 70%, Si 30%", "motion": "stretches Si–O"}, {"frequency_cm-1": 951, "symmetry": "Au", "relative_intensity": 74, "raman_active": false, "kinetic_energy": "O 64%, Si 36%", "motion": "stretches Si–O"}, {"frequency_cm-1": 973, "symmetry": "Au", "relative_intensity": 100, "raman_active": false, "kinetic_energy": "O 61%, Si 39%", "motion": "stretches Si–O"}, {"frequency_cm-1": 986, "symmetry": "Ag", "relative_intensity": null, "raman_active": true, "kinetic_energy": "O 64%, Si 36%", "motion": "stretches Si–O"}, {"frequency_cm-1": 1013, "symmetry": "Ag", "relative_intensity": null, "raman_active": true, "kinetic_energy": "O 54%, Si 46%", "motion": "stretches Si–O antisymmetrically"}, {"frequency_cm-1": 1016, "symmetry": "Au", "relative_intensity": 31, "raman_active": false, "kinetic_energy": "O 53%, Si 47%", "motion": "stretches Si–O antisymmetrically"}, {"frequency_cm-1": 1023, "symmetry": "Au", "relative_intensity": 37, "raman_active": false, "kinetic_energy": "O 55%, Si 45%", "motion": "stretches Si–O antisymmetrically"}, {"frequency_cm-1": 1040, "symmetry": "Ag", "relative_intensity": null, "raman_active": true, "kinetic_energy": "O 55%, Si 45%", "motion": "stretches Si–O antisymmetrically"}, {"frequency_cm-1": 1056, "symmetry": "Au", "relative_intensity": 70, "raman_active": false, "kinetic_energy": "O 55%, Si 44%", "motion": "stretches Si–O antisymmetrically"}, {"frequency_cm-1": 1069, "symmetry": "Ag", "relative_intensity": null, "raman_active": true, "kinetic_energy": "O 54%, Si 46%", "motion": "stretches Si–O antisymmetrically"}]}, "ground_state": {"method": "r²SCAN", "program": "dft", "energy_above_hull_meV_per_atom": 0, "magnetic_order": "none"}, "notes_on_the_results": {"notes": ["The Born charges, as means over directions and each element's atoms, are 2.70 for Ba, 2.44 for Ca, 2.98 for Si and −1.83 for O. A line's dipole needn't follow from the mean Born charges, since their principal values run from −2.60 to −1.25 for O."]}, "run_times": {"this_property": ["r²SCAN DFPT Γ-point phonons, permittivity and Born charges with their ground state (30 atoms, 24 k-points, further k-points of its own for the field's response): 80 s on 16 vCPUs (AMD EPYC)."]}}